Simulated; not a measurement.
{"series": "The ions of MCp(OH)3, in the gas", "what_changes": "the central atom, M", "about": "These values are gathered from the members' own records, and the series may have further members that aren't given here. A pair of members is compared in the methods that have both. The methods disagree on it if two put it in opposite orders, each by more than any stated margin, and it's otherwise too close to tell if one is within that margin. Signs are counted likewise. A percentage is null where the mean size is within the margin. Agreement between methods doesn't show that they're right.", "quantities": [{"quantity": "the vertical ionisation energy, in eV", "methods_and_checks": ["Single points in PySCF, in a triple-zeta basis with diffuse functions (quadruple zeta for CCSD(T)), on ωB97X-D3(BJ) structures, with a shared spin–orbit shift and, unless the value is vertical, zero-point energy. A member may never have been made. The check that follows covers only the members that are marked as within it. On 24 measured vertical ionisation energies of transition metals' compounds (d⁰ and d¹⁰ halides and oxides, metallocenes and two carbonyls), ωB97M-V is off by a mean of 0.22 eV (2.3%), which passes the limit of 5% that was set beforehand, as do its trends."], "members": [{"member": "TiCp(OH)3", "ωB97M-V": 9.14, "PBE0-D3(BJ)": 9.01, "r²SCAN-D4": 8.83, "B2GP-PLYP-D3(BJ)": 9.14}, {"member": "ZrCp(OH)3", "ωB97M-V": 9.08, "PBE0-D3(BJ)": 8.95, "r²SCAN-D4": 8.75, "B2GP-PLYP-D3(BJ)": 9.09}, {"member": "HfCp(OH)3", "ωB97M-V": 9.06, "PBE0-D3(BJ)": 8.91, "r²SCAN-D4": 8.7, "B2GP-PLYP-D3(BJ)": 9.08}], "agreement": {"margin": 0.05, "all methods": {"on_each_member's_sign": {"agree": 3, "disagree": 0}, "on_each_pair's_order": {"agree": 1, "disagree": 0, "too_close_to_tell": 2}}, "PBE0-D3(BJ) against ωB97M-V": {"on_each_member's_sign": {"agree": 3, "disagree": 0}, "on_each_pair's_order": {"agree": 2, "disagree": 0, "too_close_to_tell": 1}, "mean_difference": -0.137, "mean_absolute_difference_as_percent_of_the_mean_size": 1.5, "mean_absolute_difference_in_changes_between_members_as_percent_of_their_mean_size": 25.0}, "r²SCAN-D4 against ωB97M-V": {"on_each_member's_sign": {"agree": 3, "disagree": 0}, "on_each_pair's_order": {"agree": 2, "disagree": 0, "too_close_to_tell": 1}, "mean_difference": -0.333, "mean_absolute_difference_as_percent_of_the_mean_size": 3.7, "mean_absolute_difference_in_changes_between_members_as_percent_of_their_mean_size": 62.5}, "B2GP-PLYP-D3(BJ) against ωB97M-V": {"on_each_member's_sign": {"agree": 3, "disagree": 0}, "on_each_pair's_order": {"agree": 1, "disagree": 0, "too_close_to_tell": 2}, "mean_difference": 0.01, "mean_absolute_difference_as_percent_of_the_mean_size": 0.1, "mean_absolute_difference_in_changes_between_members_as_percent_of_their_mean_size": 25.0}}}, {"quantity": "the adiabatic ionisation energy, in eV", "methods_and_checks": ["Single points in PySCF, in a triple-zeta basis with diffuse functions (quadruple zeta for CCSD(T)), on ωB97X-D3(BJ) structures, with a shared spin–orbit shift and, unless the value is vertical, zero-point energy. A member may never have been made. Each ion has the lowest form that any start reached. Other isomers weren't searched for, and may lie lower. The check that follows covers only the members that are marked as within it. On 23 measured adiabatic ionisation energies of transition metals' compounds (small oxides, carbonyls, Cp compounds and three monofluorides), ωB97M-V is off by a mean of 0.22 eV (2.9%), which passes the limit of 5% that was set beforehand, as do its trends."], "members": [{"member": "TiCp(OH)3", "ωB97M-V": 8.28, "PBE0-D3(BJ)": 8.21, "r²SCAN-D4": 8.12, "B2GP-PLYP-D3(BJ)": 8.31}, {"member": "ZrCp(OH)3", "ωB97M-V": 8.21, "PBE0-D3(BJ)": 8.15, "r²SCAN-D4": 8.04, "B2GP-PLYP-D3(BJ)": 8.25}, {"member": "HfCp(OH)3", "ωB97M-V": 8.26, "PBE0-D3(BJ)": 8.19, "r²SCAN-D4": 8.07, "B2GP-PLYP-D3(BJ)": 8.29}], "agreement": {"margin": 0.05, "all methods": {"on_each_member's_sign": {"agree": 3, "disagree": 0}, "on_each_pair's_order": {"agree": 1, "disagree": 0, "too_close_to_tell": 2}}, "PBE0-D3(BJ) against ωB97M-V": {"on_each_member's_sign": {"agree": 3, "disagree": 0}, "on_each_pair's_order": {"agree": 1, "disagree": 0, "too_close_to_tell": 2}, "mean_difference": -0.0667, "mean_absolute_difference_as_percent_of_the_mean_size": 0.8, "mean_absolute_difference_in_changes_between_members_as_percent_of_their_mean_size": null}, "r²SCAN-D4 against ωB97M-V": {"on_each_member's_sign": {"agree": 3, "disagree": 0}, "on_each_pair's_order": {"agree": 1, "disagree": 0, "too_close_to_tell": 2}, "mean_difference": -0.173, "mean_absolute_difference_as_percent_of_the_mean_size": 2.1, "mean_absolute_difference_in_changes_between_members_as_percent_of_their_mean_size": null}, "B2GP-PLYP-D3(BJ) against ωB97M-V": {"on_each_member's_sign": {"agree": 3, "disagree": 0}, "on_each_pair's_order": {"agree": 1, "disagree": 0, "too_close_to_tell": 2}, "mean_difference": 0.0333, "mean_absolute_difference_as_percent_of_the_mean_size": 0.4, "mean_absolute_difference_in_changes_between_members_as_percent_of_their_mean_size": null}}}, {"quantity": "the adiabatic electron affinity, in eV", "methods_and_checks": ["Single points in PySCF, in a triple-zeta basis with diffuse functions (quadruple zeta for CCSD(T)), on ωB97X-D3(BJ) structures, with a shared spin–orbit shift and, unless the value is vertical, zero-point energy. A member may never have been made. Each ion has the lowest form that any start reached. Other isomers weren't searched for, and may lie lower. The check that follows covers only the members that are marked as within it. On 36 measured adiabatic electron affinities of transition metals' compounds (mostly oxides and carbonyls, with only two halides), ωB97M-V is off by a mean of 0.20 eV (9.8%), which passes the limit of 12% that was set beforehand, as do its trends."], "members": [{"member": "TiCp(OH)3", "ωB97M-V": 0.72, "PBE0-D3(BJ)": 0.52, "r²SCAN-D4": 0.29, "B2GP-PLYP-D3(BJ)": 0.43}, {"member": "ZrCp(OH)3", "note": "In ωB97M-V the anion lies above the neutral and a free electron, so it's at best metastable.", "ωB97M-V": -0.48, "PBE0-D3(BJ)": -0.45, "r²SCAN-D4": -0.35, "B2GP-PLYP-D3(BJ)": -0.5}, {"member": "HfCp(OH)3", "note": "In ωB97M-V the anion lies above the neutral and a free electron, so it's at best metastable.", "ωB97M-V": -0.81, "PBE0-D3(BJ)": -0.75, "r²SCAN-D4": -0.66, "B2GP-PLYP-D3(BJ)": -0.8}], "agreement": {"margin": 0.05, "all methods": {"on_each_member's_sign": {"agree": 3, "disagree": 0}, "on_each_pair's_order": {"agree": 3, "disagree": 0}}, "PBE0-D3(BJ) against ωB97M-V": {"on_each_member's_sign": {"agree": 3, "disagree": 0}, "on_each_pair's_order": {"agree": 3, "disagree": 0}, "mean_difference": -0.0367, "mean_absolute_difference_as_percent_of_the_mean_size": 14.4, "mean_absolute_difference_in_changes_between_members_as_percent_of_their_mean_size": 17.0}, "r²SCAN-D4 against ωB97M-V": {"on_each_member's_sign": {"agree": 3, "disagree": 0}, "on_each_pair's_order": {"agree": 3, "disagree": 0}, "mean_difference": -0.05, "mean_absolute_difference_as_percent_of_the_mean_size": 35.3, "mean_absolute_difference_in_changes_between_members_as_percent_of_their_mean_size": 37.9}, "B2GP-PLYP-D3(BJ) against ωB97M-V": {"on_each_member's_sign": {"agree": 3, "disagree": 0}, "on_each_pair's_order": {"agree": 3, "disagree": 0}, "mean_difference": -0.1, "mean_absolute_difference_as_percent_of_the_mean_size": 15.9, "mean_absolute_difference_in_changes_between_members_as_percent_of_their_mean_size": 19.6}}}, {"quantity": "the peak of the total cross section for ionisation by electrons, in Å²", "methods_and_checks": ["The binary-encounter-Bethe (BEB) model, on PySCF's Hartree–Fock orbitals with its threshold moved to DFT's ionisation energy, or on G₀W₀'s levels from ωB97X-D3(BJ). Both have core potentials beyond Ne. On 1 measured peak cross section of a transition metal's compound, BEB on Hartree–Fock's levels is off by 0.30 Å² (2.0%), but that is too few to judge."], "members": [{"member": "TiCp(OH)3", "BEB on Hartree–Fock's levels": 18.4, "BEB on G₀W₀'s levels": 21.8}, {"member": "ZrCp(OH)3", "BEB on Hartree–Fock's levels": 19.5, "BEB on G₀W₀'s levels": 22.8}, {"member": "HfCp(OH)3", "BEB on Hartree–Fock's levels": 19.4, "BEB on G₀W₀'s levels": 22.6}], "agreement": {"BEB on G₀W₀'s levels against BEB on Hartree–Fock's levels": {"on_each_member's_sign": {"agree": 3, "disagree": 0}, "on_each_pair's_order": {"agree": 3, "disagree": 0}, "mean_difference": 3.3, "mean_absolute_difference_as_percent_of_the_mean_size": 17.3, "mean_absolute_difference_in_changes_between_members_as_percent_of_their_mean_size": 18.2}}}, {"quantity": "the mean static electronic polarisability, in Å³", "methods_and_checks": ["ωB97M-V without its VV10 term, in PySCF, with all electrons in x2c-TZVPPall and diffuse functions. The polarisability is the electronic part alone, from the dipole in small static fields. The check that follows covers only the members that are marked as within it. On 16 measured polarisabilities (of hydrides, halides, three metallocenes and OsO4), ωB97M-V is off by a mean of 0.31 Å³ (3.6%), which passes the limit of 6% that was set beforehand, as do its trends."], "members": [{"member": "TiCp(OH)3", "ωB97M-V": 14.8}, {"member": "ZrCp(OH)3", "ωB97M-V": 15.2}, {"member": "HfCp(OH)3", "ωB97M-V": 15.0}]}]}